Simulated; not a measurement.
{"formula": "Sc8InGa2", "space_group": "Immm", "property": "magnetic ground state among collinear orders", "method": {"name": "r²SCAN", "program": "dft", "known_error": "On metals with no moment on V to Ni or in an f shell in our tests, it told rightly whether a magnet has a net moment or is an antiferromagnet in 4 of 7, gave moments to 7 of 18 that have no magnetic order, and made weak magnets' moments several times too large. Its competing phases and elements may have used any of our builds. Put on one zero, their energies agreed within 0.13 meV per atom in nine of ten, but about one magnetic run in fifty ended in another state."}, "notes": ["The moments are spins alone, and a site's is that within a sphere whose radius is about 0.4 of its atom's shortest bond.", "A label such as Sc1 counts that element's sites, in the structure's order.", "r²SCAN can give a metal moments that are too large, or that the real one lacks, and can choose the wrong order."], "caution": "Some of these results are doubtful; see the notes after them.", "structure": {"cell": {"a": 4.603, "b": 7.57, "c": 13.991}, "sites": [["Sc", "4g", 0, 0.3012, 0], ["Sc", "4i", 0, 0, 0.1506], ["Sc", "8l", 0, 0.2141, 0.342], ["In", "2b", 0, 0.5, 0.5], ["Ga", "4j", 0.5, 0, 0.3062]], "relaxed_in": "r²SCAN", "starting_structure": "a calculated one from the Alexandria database"}, "values": {"magnetic_order": "antiferromagnetic", "kind_of_order_is_decided_in_this_method": true, "net_moment_μB_per_formula_unit": 0.0, "site_moments_μB": {"Sc1": [0.56, -0.56], "Sc2": [0.52, -0.52], "Sc3": [0.28, -0.28], "In": [0.08, -0.08]}, "list_of_orders": [{"order": "the ground state's order (spins opposed in none of the Sc1–Sc1 pairs at 2.99 Å, all of the Sc2–Sc3 pairs at 3.13 Å, none at 3.15 Å, none of the Sc1–Sc3 pairs at 3.19 Å, all of the Sc3–Sc3 pairs at 3.52 Å, none of the Sc2–Sc2 pairs at 4.27 Å and none of the Sc1–Sc1 pairs at 4.61 Å)", "energy_meV_per_magnetic_atom": -10.5}, {"order": "spins opposed in all of the Sc1–Sc1 pairs at 2.99 Å, half of the Sc2–Sc3 pairs at 3.13 Å, none at 3.15 Å, none of the Sc1–Sc3 pairs at 3.19 Å, half of the Sc3–Sc3 pairs at 3.52 Å, none of the Sc2–Sc2 pairs at 4.27 Å and none of the Sc1–Sc1 pairs at 4.61 Å", "energy_meV_per_magnetic_atom": -4.6}, {"order": "parallel spins", "energy_meV_per_magnetic_atom": 0}]}, "ground_state": {"method": "r²SCAN", "program": "dft", "energy_above_hull_meV_per_atom": 82}, "notes_on_the_results": {"notes": ["By their coarse meshes of k-points, the list's energies can be several meV off.", "Spins are parallel out to 4.60 Å, and opposed in all of the Sc2–Sc2 pairs at 5.23 Å and in none of the Sc1–Sc1 pairs at 5.50 Å. That leaves out the Sc atoms with smaller moments. The spins form alternating (100) layers, 2.3 Å apart.", "This is the lowest state found from 61 collinear starts. The list's distances and energies, per magnetic atom, are from rougher runs with fewer k-points, on the structure relaxed from parallel spins. With the two compared states relaxed and with the full k-points, this state lies 11.3 meV per magnetic atom below parallel spins. The list leaves out further states, from +49 up. The atoms that count as magnetic here are half of the Sc."]}}